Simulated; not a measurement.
{"formula": "C2H5O3Re", "space_group": "P2_1/c", "property": "spin–orbit splittings at the band edges", "method": {"name": "r²SCAN with spin–orbit coupling", "program": "dft", "known_error": "In our tests on 11 semiconductors with no atom heavier than tellurium, r²SCAN's split-off energies were typically 5% under the measured ones (in Carrier and Wei, arXiv:cond-mat/0403409), while its gaps are usually too narrow, and its spin splittings have had only one test against measurement (Sakano et al., arXiv:1205.3005)."}, "notes": ["The bands, and so the gap, were made self-consistent with spin–orbit coupling, with no atom moved.", "The crystal has an inversion, which with time reversal keeps every level twofold, so no band's spins are split.", "Coordinates of k are in the reciprocal axes of the conventional cell.", "The remaining notes are on the crystal's structure and ground state.", "In a crystal of molecules, the gap in r²SCAN+rVV10 was typically 35 to 45% narrower than by G₀W₀ in our tests."], "values": {"r²SCAN_gap_without_the_coupling_eV": 4.03, "r²SCAN_gap_with_the_coupling_eV": 3.97, "valence_top_at": "Γ", "conduction_bottom_at": "near k = (0.25, 0, −0.08)", "valence_spin_splitting_meV": 0, "valence_spin_splitting_coefficient_α_eV_Å": 0, "conduction_spin_splitting_meV": 0, "conduction_spin_splitting_coefficient_α_eV_Å": 0}, "structure": {"cell": {"a": 6.302, "b": 4.914, "c": 15.461, "beta": 106.46}, "sites": [["Re", "4e", 0.1876, 0.1959, 0.1869], ["H", "4e", 0.091, 0.239, 0.477], ["H", "4e", 0.273, -0.0204, 0.0046], ["H", "4e", 0.3527, 0.221, 0.4594], ["H", "4e", 0.3612, 0.5391, 0.1015], ["H", "4e", 0.4664, 0.7515, 0.8697], ["C", "4e", 0.2636, 0.2013, 0.0053], ["C", "4e", 0.3629, 0.1836, 0.5998], ["O", "4e", 0.0723, 0.6764, 0.8566], ["O", "4e", 0.1902, 0.6508, 0.6824], ["O", "4e", 0.3204, 0.1798, 0.791]], "relaxed_in": "r²SCAN+rVV10", "starting_structure": "a measured one from the Crystallography Open Database"}, "ground_state": {"method": "r²SCAN+rVV10", "program": "dft", "energy_above_hull_meV_per_atom": 213, "magnetic_order": "none"}, "notes_on_the_results": {"notes": ["Without the coupling, neither edge is a threefold level that lies clear of the other bands, so no split-off energy is given.", "The remaining notes are on the crystal's structure and ground state.", "Its volume ends 6% smaller than in the measured structure from which it began. The calculation leaves out thermal and zero-point expansion."]}, "run_times": {"this_property": ["r²SCAN single point (44 atoms, 24 k-points): 23 s on 4 vCPUs (Intel Xeon).", "r²SCAN single point (44 atoms, 80 k-points): 14 s on 16 vCPUs (Intel Xeon).", "r²SCAN single point with band energies, 3 runs (44 atoms, 24 k-points): from 11 s (bands at 10 k-points) to 17 s (bands at 55 k-points) on 16 vCPUs (Intel Xeon), summing to 39 s.", "r²SCAN+SOC single point with band energies (44 atoms, 24 k-points, with a search for the band edges over many further k-points): 15 s on 16 vCPUs (Intel Xeon).", "Together these used 20 vCPU-minutes."]}}